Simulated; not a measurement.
{"formula": "C15H7F3N2OS", "space_group": "P-1", "property": "relaxed structure and formation energy", "method": {"name": "r²SCAN+rVV10", "program": "dft", "known_error": "On molecular and organic crystals with hydrogen in our tests, none with a Hubbard U, it put 14 formation energies 0.1 eV per atom below their measured enthalpies, and made volumes 5% too small, on average. Its competing phases and elements may have used any of our builds. Put on one zero, their energies agreed within 0.13 meV per atom in nine of ten, but about one magnetic run in fifty ended in another state."}, "notes": ["The hull is built from a list of measured and predicted phases of these elements, in the same method. Most of those were relaxed by a learned potential and then loosely by DFT, which in a few left the potential's cell as it was.", "The formation energy leaves out zero-point energy, which matters with so much hydrogen.", "The cohesive energy is relative to free atoms, and not to free molecules.", "An organic compound can lie far above the hull and still keep, since its bonds change only over high barriers.", "The groups are judged by their atoms' distances, and leave out bonds to metals.", "A label such as C1 counts that element's sites, in the structure's order.", "The formation energy is relative to graphite, H₂ molecules, O₂ molecules, N₂ molecules, orthorhombic S₈ and F₂ molecules.", "Our list of phases has no other structure of this formula, so none was compared.", "In a crystal of molecules, the gap in r²SCAN+rVV10 was typically 35 to 45% narrower than by G₀W₀ in our tests."], "values": {"formation_energy_eV_per_atom": -0.178, "energy_above_hull_meV_per_atom": 370, "cohesive_energy_eV_per_atom": 5.36, "band_gap_eV": 2.9, "gap_is_direct": false, "least_direct_gap_eV": 2.92, "density_g_per_cm3": 1.61, "volume_Å3_per_atom": 11.39, "magnetic_order": "none", "covalent_groups_of_non_metals_per_formula_unit": {"C15H7F3N2OS": 1}, "dimensions_of_bonding": 0, "is_polar": false, "nearest_neighbours_Å": {"C–H": 1.08, "C–N": 1.16, "C–F": 1.34, "C–O": 1.35, "C–C": 1.38, "C–S": 1.78}, "neighbours": {"C1, C2, C4, C5, C6, C7 and C9": "1 H at 1.08 Å and 2 C at 1.38 to 1.40 Å (C–C–C 119 to 121°)", "C3": "2 C at 1.39 and 1.40 Å (120° apart) and 1 S at 1.78 Å", "C8 and C10": "2 C at 1.38 to 1.40 Å and 1 O at 1.35 to 1.39 Å", "C11 and C14": "1 N at 1.16 Å and 1 C at 1.42 Å (N–C–C 178 to 179°)", "C12": "3 F at 1.34 Å and 1 S at 1.81 Å", "C13 and C15": "3 C at 1.39 to 1.42 Å", "H1, H2, H3, H4, H5, H6 and H7": "1 C at 1.08 Å", "O": "2 C at 1.35 and 1.39 Å (118° apart)", "N1 and N2": "1 C at 1.16 Å", "S": "2 C at 1.78 and 1.81 Å (100° apart)", "F1, F2 and F3": "1 C at 1.34 Å"}, "lowest_mixture_of_other_formulas": [{"formula": "C", "share_of_atoms": 0.5}, {"formula": "NH4HF2", "space_group": "Pmna", "share_of_atoms": 0.322, "formation_energy_eV_per_atom": -1.183, "structure_is_from": "the Materials Project"}, {"formula": "NH4(HF)3F", "space_group": "R3c", "share_of_atoms": 0.069, "formation_energy_eV_per_atom": -1.365, "structure_is_from": "the Materials Project"}, {"formula": "CO2", "space_group": "Pa-3", "share_of_atoms": 0.052, "formation_energy_eV_per_atom": -1.384, "structure_is_from": "the Materials Project"}, {"formula": "S", "share_of_atoms": 0.035}, {"formula": "N2", "space_group": "P4_2/mnm", "share_of_atoms": 0.023, "formation_energy_eV_per_atom": -0.047, "structure_is_from": "the Materials Project"}], "energy_above_that_mixture_meV_per_atom": 370}, "structure": {"cell": {"a": 7.831, "b": 7.989, "c": 11.18, "alpha": 101.94, "beta": 102.31, "gamma": 95.99}, "sites": [["C", "2i", 0.0167, 0.2655, 0.4644], ["C", "2i", 0.0388, 0.8998, 0.7508], ["C", "2i", 0.0811, 0.8698, 0.6339], ["C", "2i", 0.0982, 0.2072, 0.2294], ["C", "2i", 0.1139, 0.699, 0.1], ["C", "2i", 0.1351, 0.5941, 0.185], ["C", "2i", 0.1542, 0.3736, 0.4454], ["C", "2i", 0.1913, 0.3437, 0.3279], ["C", "2i", 0.2542, 0.7583, 0.0539], ["C", "2i", 0.2998, 0.546, 0.2257], ["C", "2i", 0.3917, 0.4534, 0.7841], ["C", "2i", 0.4373, 0.9035, 0.6445], ["C", "2i", 0.4186, 0.71, 0.0938], ["C", "2i", 0.437, 0.2339, 0.9537], ["C", "2i", 0.4434, 0.6025, 0.1799], ["H", "2i", -0.0134, 0.2866, 0.5561], ["H", "2i", -0.0155, 0.734, 0.0688], ["H", "2i", 0.0236, 0.5483, 0.2191], ["H", "2i", 0.1135, 1.0073, 0.8257], ["H", "2i", 0.136, 0.1848, 0.1404], ["H", "2i", 0.2318, 0.4789, 0.5208], ["H", "2i", 0.2383, 0.8401, -0.0124], ["O", "2i", 0.3331, 0.449, 0.3112], ["N", "2i", 0.2572, 0.5011, 0.7578], ["N", "2i", 0.3191, 0.1904, 0.9932], ["S", "2i", 0.2501, 0.0149, 0.6086], ["F", "2i", 0.4249, 0.753, 0.5605], ["F", "2i", 0.4181, 0.9927, 0.3584], ["F", "2i", 0.4637, 0.868, 0.7585]], "relaxed_in": "r²SCAN+rVV10", "before_relaxation": {"source": "a measured one from the Crystallography Open Database", "space_group": "P-1", "cell": {"a": 7.942, "b": 8.397, "c": 11.446, "alpha": 99.62, "beta": 101.97, "gamma": 98.97}, "sites": [["C", "2i", 0.0252, 0.2692, 0.4584], ["C", "2i", 0.0271, 0.8878, 0.7432], ["C", "2i", 0.07, 0.8612, 0.6322], ["C", "2i", 0.1097, 0.2177, 0.2361], ["C", "2i", 0.1291, 0.6928, 0.1036], ["C", "2i", 0.1481, 0.5929, 0.186], ["C", "2i", 0.1624, 0.3756, 0.438], ["C", "2i", 0.1991, 0.3486, 0.3264], ["C", "2i", 0.2664, 0.7521, 0.0561], ["C", "2i", 0.3083, 0.548, 0.2238], ["C", "2i", 0.386, 0.4421, 0.7859], ["C", "2i", 0.42, 0.9034, 0.6473], ["C", "2i", 0.4264, 0.7081, 0.0933], ["C", "2i", 0.4274, 0.2327, 0.9541], ["C", "2i", 0.4488, 0.6054, 0.1773], ["H", "2i", 0.004, 0.283, 0.534], ["H", "2i", 0.021, 0.723, 0.078], ["H", "2i", 0.058, 0.551, 0.224], ["H", "2i", 0.089, 0.98, 0.797], ["H", "2i", 0.135, 0.203, 0.164], ["H", "2i", 0.231, 0.468, 0.499], ["H", "2i", 0.253, 0.82, 0.002], ["O", "2i", 0.3417, 0.4536, 0.3079], ["N", "2i", 0.2537, 0.4792, 0.7587], ["N", "2i", 0.3097, 0.1868, 0.9897], ["S", "2i", 0.2414, 0.0014, 0.605], ["F", "2i", 0.4105, 0.7624, 0.574], ["F", "2i", 0.4338, 0.9984, 0.3553], ["F", "2i", 0.442, 0.8735, 0.7578]]}}, "measured": ["Measured at an unlisted temperature: a = 7.942 Å, b = 8.397 Å, c = 11.446 Å, α = 99.62°, β = 101.97° and γ = 98.97° (New Journal of Chemistry, 2018; COD 7057186). The relaxed volume is 8.5% smaller. In the measured cell, the relaxed fractional coordinates put every atom but H within 0.23 Å of its measured place, and every H within 0.37 Å. A measured place of H is often rough, above all where it was found with X-rays, which hardly see H and put it too near the atom that it is bonded to. One C atom's nearest N in the measured crystal lies at 1.13 Å, and in the relaxed one those two lie 1.16 Å apart. Either the calculation or the measurement may be at fault, since published coordinates are often much less sure than the cell."], "notes_on_the_results": {"notes": ["DFT reaches this structure both by itself and after a learned potential has taken the relaxation's first steps. No distortion of lower symmetry was looked for, except any that an order of spins or orbitals brings, so the crystal may be unstable against one.", "Its volume ends 8% smaller than in the measured structure from which it began. The calculation leaves out thermal and zero-point expansion.", "The strongest bonds, judged by their lengths, form separate C₁₅H₇ON₂SF₃ groups, and the shortest contact between those is H–N at 2.27 Å. Between atoms other than H it is O–F at 2.95 Å.", "No moments survive from a start with parallel spins.", "The band gap is indirect, from the zone-boundary point k = (0, 0, 0.5) to the zone-boundary point k = (0, 0.5, −0.5). The least direct gap lies at a point near k = (0.01, −0.29, 0.28). Here k is in the reciprocal axes of the conventional cell."]}, "run_times": {"relaxation_and_ground_state": ["The learned potential PET-MAD, first guess at the structure, which DFT may not use (58 atoms): 43 s on 4 vCPUs (AMD EPYC).", "r²SCAN+rVV10 single point, 2 runs (58 atoms, 18 k-points, spin-polarised): 12 to 13 s each on 16 vCPUs (AMD EPYC).", "r²SCAN+rVV10 relaxation, 5 runs (58 atoms): from 8 s (18 k-points, 2 steps) to 31 s (18 k-points, 15 steps) on 16 vCPUs, summing to 1.7 min.", "r²SCAN+rVV10 single point with band energies, 3 runs (58 atoms, 18 k-points): from 9 s (bands at 15 k-points) to 68 s (bands at 80 k-points) on 16 vCPUs, summing to 2.1 min.", "Together these used 69 vCPU-minutes."]}}